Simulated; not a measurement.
{"material": "amorphous Y₀.₇Ti₀.₃O₁.₄₁N₀.₁₆ on GaN", "family": "amorphous insulators on GaN and silicon carbide", "design": {"channel": "GaN", "host": "Y", "guest": "Ti", "share": 0.3, "nitrogen": 0.1}, "what": "one periodic stack of amorphous Y₀.₇Ti₀.₃O₁.₄₁N₀.₁₆ and GaN(0001), with two interfaces", "formula": "Ga120Ti12Y29H18N127O66", "method": "Quenched from the melt with the learned potential PET-MAD, and partly relaxed in r²SCAN with the channel's inner planes held. The barriers use this stack's line-up, HSE06 edges for the channel, and dielectric-dependent PBE0 edges for the vibrating glass. The channel is two mirrored halves, whose backs are capped with hydrogen and face each other across a gap.", "check_against_measurements": {"summary": "Barriers for holes were compared with 18 photoemission values from three groups, mostly of simple oxides on GaN. A change of insulator within one group's values was 0.63 eV off, against 1.03 eV for predicting no change, but among the metal oxides alone it was hardly better than predicting no change. Barriers for electrons failed the same check (1.6 eV off, no better than no change), and oxynitrides, the interface's own dipole and the other properties are unchecked.", "properties": {"barrier for holes": {"bar": "missed, with an error in a change of 0.63 eV, where 0.5 was allowed and predicting no change gives 1.03", "least_change_taken_as_resolved": "0.65 eV"}}, "failed": {"barrier for electrons": "an error in a change of 1.63 eV, against a bar of 0.50 and 1.60 for predicting no change"}}, "known_limit": "Against 12 measured cases on GaN and SiC, ten of this method's conduction edges were within about 0.8 eV, as often high as low. MgO's was about 3 eV too low, and that of an oxide of Al and Ti 1.5 eV too high. So a change in the barrier for electrons between insulators was no better than predicting none.", "caveats": ["By our own rule, a cell is partly crystallised if its cations' strongest Bragg peak is over half a perfect crystal's. Glassy ones have 0.15 to 0.4 of it, and some lie between.", "The hybrid's gaps of these glasses can miss those of real films by about 2 eV either way. Silica's is 9.9 eV against a measured 8.9 (Afanas'ev and Stesmans, 2000), and MgO's barriers on GaN are 2.3 eV for holes and 0.1 for electrons, against a measured 1.2 and 2.8 (Supardan and colleagues, 2019)."], "quench_ps": 13.8, "partly_crystallised": false, "strongest_bragg_peak_of_the_cations": 0.346, "barriers_ev": {"electrons": 1.02, "holes": 0.682}, "r2scan_gap_at_one_k_point_ev": 2.375, "largest_force_left_ev_angstrom": 0.12, "structure_from_learned_potential": {"lattice_angstrom": [[9.567, 5.524, 0.0], [-9.567, 5.524, 0.0], [0.0, 0.0, 45.245]], "sites_fractional": [["Ga", 0.9915, 0.4927, 0.6216], ["Ga", 0.1609, 0.8325, 0.6195], ["Ga", 0.0016, 0.0029, 0.6191], ["Ga", 0.1712, 0.3406, 0.6199], ["Ga", 0.3324, 0.6736, 0.6201], ["Ga", 0.3386, 0.1677, 0.6187], ["Ga", 0.5059, 0.5012, 0.6174], ["Ga", 0.6607, 0.8328, 0.6182], ["Ga", 0.5028, 0.0064, 0.6221], ["Ga", 0.6682, 0.333, 0.622], ["Ga", 0.8339, 0.6683, 0.6189], ["Ga", 0.8351, 0.1629, 0.6217], ["N", 0.1599, 0.6629, 0.6069], ["N", 0.3312, 0.9974, 0.6061], ["N", 0.1711, 0.1717, 0.6064], ["N", 0.3383, 0.5075, 0.6062], ["N", 0.4961, 0.8384, 0.6055], ["N", 0.5041, 0.3329, 0.6052], ["N", 0.67, 0.6707, 0.6045], ["N", 0.8325, 0.9981, 0.6055], ["N", 0.6706, 0.1689, 0.607], ["N", 0.8307, 0.4988, 0.6062], ["N", 0.9987, 0.8354, 0.6052], ["N", 0.0002, 0.3312, 0.6063], ["Ga", 0.1653, 0.6656, 0.5632], ["Ga", 0.3335, 0.9993, 0.5629], ["Ga", 0.1674, 0.1676, 0.5629], ["Ga", 0.3338, 0.5012, 0.5628], ["Ga", 0.4992, 0.8344, 0.5627], ["Ga", 0.5013, 0.333, 0.5623], ["Ga", 0.6678, 0.6677, 0.562], ["Ga", 0.8333, 0.0002, 0.5627], ["Ga", 0.6673, 0.1669, 0.5636], ["Ga", 0.8327, 0.4991, 0.5631], ["Ga", 0.9998, 0.8336, 0.5623], ["Ga", 0.9995, 0.3328, 0.5632], ["N", 0.0, 0.5, 0.5486], ["N", 0.1667, 0.8333, 0.5486], ["N", 0.0, 0.0, 0.5486], ["N", 0.1667, 0.3333, 0.5486], ["N", 0.3333, 0.6667, 0.5486], ["N", 0.3333, 0.1667, 0.5486], ["N", 0.5, 0.5, 0.5486], ["N", 0.6667, 0.8333, 0.5486], ["N", 0.5, 0.0, 0.5486], ["N", 0.6667, 0.3333, 0.5486], ["N", 0.8333, 0.6667, 0.5486], ["N", 0.8333, 0.1667, 0.5486], ["Ga", 0.0, 0.5, 0.5053], ["Ga", 0.1667, 0.8333, 0.5053], ["Ga", 0.0, 0.0, 0.5053], ["Ga", 0.1667, 0.3333, 0.5053], ["Ga", 0.3333, 0.6667, 0.5053], ["Ga", 0.3333, 0.1667, 0.5053], ["Ga", 0.5, 0.5, 0.5053], ["Ga", 0.6667, 0.8333, 0.5053], ["Ga", 0.5, 0.0, 0.5053], ["Ga", 0.6667, 0.3333, 0.5053], ["Ga", 0.8333, 0.6667, 0.5053], ["Ga", 0.8333, 0.1667, 0.5053], ["N", 0.1667, 0.6667, 0.4912], ["N", 0.3333, 1.0, 0.4912], ["N", 0.1667, 0.1667, 0.4912], ["N", 0.3333, 0.5, 0.4912], ["N", 0.5, 0.8333, 0.4912], ["N", 0.5, 0.3333, 0.4912], ["N", 0.6667, 0.6667, 0.4912], ["N", 0.8333, 1.0, 0.4912], ["N", 0.6667, 0.1667, 0.4912], ["N", 0.8333, 0.5, 0.4912], ["N", 0.0, 0.8333, 0.4912], ["N", 1.0, 0.3333, 0.4912], ["Ga", 0.1667, 0.6667, 0.4479], ["Ga", 0.3333, 1.0, 0.4479], ["Ga", 0.1667, 0.1667, 0.4479], ["Ga", 0.3333, 0.5, 0.4479], ["Ga", 0.5, 0.8333, 0.4479], ["Ga", 0.5, 0.3333, 0.4479], ["Ga", 0.6667, 0.6667, 0.4479], ["Ga", 0.8333, 1.0, 0.4479], ["Ga", 0.6667, 0.1667, 0.4479], ["Ga", 0.8333, 0.5, 0.4479], ["Ga", 0.0, 0.8333, 0.4479], ["Ga", 1.0, 0.3333, 0.4479], ["N", 0.0, 0.5, 0.4338], ["N", 0.1667, 0.8333, 0.4338], ["N", 0.0, 0.0, 0.4338], ["N", 0.1667, 0.3333, 0.4338], ["N", 0.3333, 0.6667, 0.4338], ["N", 0.3333, 0.1667, 0.4338], ["N", 0.5, 0.5, 0.4338], ["N", 0.6667, 0.8333, 0.4338], ["N", 0.5, 0.0, 0.4338], ["N", 0.6667, 0.3333, 0.4338], ["N", 0.8333, 0.6667, 0.4338], ["N", 0.8333, 0.1667, 0.4338], ["Ga", 0.0, 0.5, 0.3905], ["Ga", 0.1667, 0.8333, 0.3905], ["Ga", 0.0, 0.0, 0.3905], ["Ga", 0.1667, 0.3333, 0.3905], ["Ga", 0.3333, 0.6667, 0.3905], ["Ga", 0.3333, 0.1667, 0.3905], ["Ga", 0.5, 0.5, 0.3905], ["Ga", 0.6667, 0.8333, 0.3905], ["Ga", 0.5, 0.0, 0.3905], ["Ga", 0.6667, 0.3333, 0.3905], ["Ga", 0.8333, 0.6667, 0.3905], ["Ga", 0.8333, 0.1667, 0.3905], ["N", 0.1667, 0.6667, 0.3764], ["N", 0.3333, 1.0, 0.3764], ["N", 0.1667, 0.1667, 0.3764], ["N", 0.3333, 0.5, 0.3764], ["N", 0.5, 0.8333, 0.3764], ["N", 0.5, 0.3333, 0.3764], ["N", 0.6667, 0.6667, 0.3764], ["N", 0.8333, 1.0, 0.3764], ["N", 0.6667, 0.1667, 0.3764], ["N", 0.8333, 0.5, 0.3764], ["N", 0.0, 0.8333, 0.3764], ["N", 1.0, 0.3333, 0.3764], ["H", 0.3333, 1.0, 0.3538], ["H", 0.1667, 0.1667, 0.3538], ["H", 0.3333, 0.5, 0.3538], ["H", 0.5, 0.8333, 0.3538], ["H", 0.6667, 0.6667, 0.3538], ["H", 0.6667, 0.1667, 0.3538], ["H", 0.8333, 0.5, 0.3538], ["H", 0.0, 0.8333, 0.3538], ["H", 1.0, 0.3333, 0.3538], ["Ga", 0.003, 0.5029, 0.0002], ["Ga", 0.1668, 0.8333, 0.0006], ["Ga", 0.9979, 0.9987, 0.0009], ["Ga", 0.1561, 0.327, 0.999], ["Ga", 0.3351, 0.6686, 0.9976], ["Ga", 0.327, 0.1611, 0.9976], ["Ga", 0.4899, 0.4914, 0.998], ["Ga", 0.6677, 0.8356, 0.9992], ["Ga", 0.4987, 0.0004, 0.9984], ["Ga", 0.6623, 0.3339, 0.9979], ["Ga", 0.8331, 0.6653, 0.0094], ["Ga", 0.8281, 0.1733, 0.9992], ["N", 0.1692, 0.6686, 0.0141], ["N", 0.3323, 0.9991, 0.0139], ["N", 0.1642, 0.1644, 0.0144], ["N", 0.3277, 0.4978, 0.0125], ["N", 0.5014, 0.834, 0.0134], ["N", 0.4945, 0.3295, 0.013], ["N", 0.6623, 0.6626, 0.0129], ["N", 0.832, 0.0036, 0.0132], ["N", 0.6613, 0.1689, 0.0139], ["N", 0.8312, 0.4969, 0.0144], ["N", 0.9993, 0.8329, 0.0156], ["N", 0.9962, 0.3349, 0.0146], ["Ga", 0.1678, 0.667, 0.0571], ["Ga", 0.3343, 0.0009, 0.0569], ["Ga", 0.1676, 0.1672, 0.0571], ["Ga", 0.332, 0.4998, 0.0563], ["Ga", 0.4995, 0.8337, 0.0566], ["Ga", 0.4991, 0.3322, 0.0564], ["Ga", 0.6633, 0.666, 0.0579], ["Ga", 0.8332, 0.0012, 0.0569], ["Ga", 0.6657, 0.1666, 0.0568], ["Ga", 0.8329, 0.4965, 0.0583], ["Ga", 0.0025, 0.8356, 0.0589], ["Ga", 0.9999, 0.333, 0.0573], ["N", 0.0, 0.5, 0.0715], ["N", 0.1667, 0.8333, 0.0715], ["N", 0.0, 0.0, 0.0715], ["N", 0.1667, 0.3333, 0.0715], ["N", 0.3333, 0.6667, 0.0715], ["N", 0.3333, 0.1667, 0.0715], ["N", 0.5, 0.5, 0.0715], ["N", 0.6667, 0.8333, 0.0715], ["N", 0.5, 0.0, 0.0715], ["N", 0.6667, 0.3333, 0.0715], ["N", 0.8333, 0.6667, 0.0715], ["N", 0.8333, 0.1667, 0.0715], ["Ga", 0.0, 0.5, 0.1148], ["Ga", 0.1667, 0.8333, 0.1148], ["Ga", 0.0, 0.0, 0.1148], ["Ga", 0.1667, 0.3333, 0.1148], ["Ga", 0.3333, 0.6667, 0.1148], ["Ga", 0.3333, 0.1667, 0.1148], ["Ga", 0.5, 0.5, 0.1148], ["Ga", 0.6667, 0.8333, 0.1148], ["Ga", 0.5, 0.0, 0.1148], ["Ga", 0.6667, 0.3333, 0.1148], ["Ga", 0.8333, 0.6667, 0.1148], ["Ga", 0.8333, 0.1667, 0.1148], ["N", 0.1667, 0.6667, 0.129], ["N", 0.3333, 1.0, 0.129], ["N", 0.1667, 0.1667, 0.129], ["N", 0.3333, 0.5, 0.129], ["N", 0.5, 0.8333, 0.129], ["N", 0.5, 0.3333, 0.129], ["N", 0.6667, 0.6667, 0.129], ["N", 0.8333, 1.0, 0.129], ["N", 0.6667, 0.1667, 0.129], ["N", 0.8333, 0.5, 0.129], ["N", 0.0, 0.8333, 0.129], ["N", 1.0, 0.3333, 0.129], ["Ga", 0.1667, 0.6667, 0.1722], ["Ga", 0.3333, 1.0, 0.1722], ["Ga", 0.1667, 0.1667, 0.1722], ["Ga", 0.3333, 0.5, 0.1722], ["Ga", 0.5, 0.8333, 0.1722], ["Ga", 0.5, 0.3333, 0.1722], ["Ga", 0.6667, 0.6667, 0.1722], ["Ga", 0.8333, 1.0, 0.1722], ["Ga", 0.6667, 0.1667, 0.1722], ["Ga", 0.8333, 0.5, 0.1722], ["Ga", 0.0, 0.8333, 0.1722], ["Ga", 1.0, 0.3333, 0.1722], ["N", 0.0, 0.5, 0.1864], ["N", 0.1667, 0.8333, 0.1864], ["N", 0.0, 0.0, 0.1864], ["N", 0.1667, 0.3333, 0.1864], ["N", 0.3333, 0.6667, 0.1864], ["N", 0.3333, 0.1667, 0.1864], ["N", 0.5, 0.5, 0.1864], ["N", 0.6667, 0.8333, 0.1864], ["N", 0.5, 0.0, 0.1864], ["N", 0.6667, 0.3333, 0.1864], ["N", 0.8333, 0.6667, 0.1864], ["N", 0.8333, 0.1667, 0.1864], ["Ga", 0.0, 0.5, 0.2296], ["Ga", 0.1667, 0.8333, 0.2296], ["Ga", 0.0, 0.0, 0.2296], ["Ga", 0.1667, 0.3333, 0.2296], ["Ga", 0.3333, 0.6667, 0.2296], ["Ga", 0.3333, 0.1667, 0.2296], ["Ga", 0.5, 0.5, 0.2296], ["Ga", 0.6667, 0.8333, 0.2296], ["Ga", 0.5, 0.0, 0.2296], ["Ga", 0.6667, 0.3333, 0.2296], ["Ga", 0.8333, 0.6667, 0.2296], ["Ga", 0.8333, 0.1667, 0.2296], ["N", 0.1667, 0.6667, 0.2438], ["N", 0.3333, 1.0, 0.2438], ["N", 0.1667, 0.1667, 0.2438], ["N", 0.3333, 0.5, 0.2438], ["N", 0.5, 0.8333, 0.2438], ["N", 0.5, 0.3333, 0.2438], ["N", 0.6667, 0.6667, 0.2438], ["N", 0.8333, 1.0, 0.2438], ["N", 0.6667, 0.1667, 0.2438], ["N", 0.8333, 0.5, 0.2438], ["N", 0.0, 0.8333, 0.2438], ["N", 1.0, 0.3333, 0.2438], ["H", 0.3333, 1.0, 0.2663], ["H", 0.1667, 0.1667, 0.2663], ["H", 0.3333, 0.5, 0.2663], ["H", 0.5, 0.8333, 0.2663], ["H", 0.6667, 0.6667, 0.2663], ["H", 0.6667, 0.1667, 0.2663], ["H", 0.8333, 0.5, 0.2663], ["H", 0.0, 0.8333, 0.2663], ["H", 1.0, 0.3333, 0.2663], ["Y", 0.5305, 0.8549, 0.9302], ["Y", 0.7502, 0.2338, 0.8014], ["O", 0.9649, 0.4545, 0.6617], ["O", 0.836, 0.5568, 0.7146], ["Y", 0.7181, 0.1277, 0.8763], ["O", 0.6676, 0.3281, 0.6643], ["O", 0.9148, 0.9474, 0.7665], ["O", 0.5247, 0.1877, 0.778], ["Y", 0.0542, 0.392, 0.8683], ["Y", 0.1473, 0.5056, 0.6873], ["Y", 0.7576, 0.8263, 0.8705], ["O", 0.2199, 0.5732, 0.8414], ["Y", 0.7996, 0.7313, 0.747], ["Ti", 0.831, 0.5745, 0.8073], ["Y", 0.1891, 0.1842, 0.6818], ["O", 0.1667, 0.1758, 0.7882], ["N", 0.5213, 0.3724, 0.7071], ["O", 0.2302, 0.4305, 0.8962], ["Y", 0.8138, 0.9311, 0.6843], ["O", 0.8776, 0.2145, 0.839], ["O", 0.011, 0.015, 0.6598], ["O", 0.5679, 0.6748, 0.903], ["N", 0.5581, 0.0734, 0.8327], ["O", 0.7689, 0.6644, 0.832], ["Ti", 0.4602, 0.0382, 0.7475], ["O", 0.4028, 0.2579, 0.8959], ["O", 0.1151, 0.1157, 0.9124], ["O", 0.5025, 0.0185, 0.8978], ["O", 0.1232, 0.686, 0.7081], ["O", 0.5058, 0.0066, 0.9577], ["O", 0.4367, 0.8752, 0.7293], ["O", 0.8293, 0.7073, 0.8985], ["Y", 0.1339, 0.0053, 0.7536], ["O", 0.8328, 0.1337, 0.6618], ["O", 0.9889, 0.9674, 0.9602], ["N", 0.6829, 0.6866, 0.7035], ["O", 0.6147, 0.191, 0.7209], ["N", 0.3688, 0.1925, 0.8307], ["O", 0.1491, 0.8376, 0.9598], ["Y", 0.1428, 0.3293, 0.756], ["O", 0.6213, 0.0166, 0.7762], ["Y", 0.0007, 0.7291, 0.8719], ["Ti", 0.1965, 0.6854, 0.8169], ["Ti", 0.5742, 0.9107, 0.8189], ["O", 0.7386, 0.906, 0.8184], ["O", 0.3044, 0.9621, 0.7738], ["O", 0.1666, 0.9024, 0.901], ["Y", 0.9671, 0.0845, 0.8174], ["O", 0.6806, 0.2979, 0.8941], ["O", 0.4878, 0.4859, 0.957], ["Y", 0.8542, 0.3796, 0.9302], ["Y", 0.2002, 0.0908, 0.8716], ["N", 0.5367, 0.8385, 0.8578], ["O", 0.0058, 0.3799, 0.7236], ["Y", 0.3983, 0.6964, 0.7563], ["O", 0.3258, 0.6871, 0.6619], ["O", 0.1484, 0.1794, 0.7277], ["O", 0.9939, 0.8571, 0.7133], ["Y", 0.3302, 0.8737, 0.6872], ["Y", 0.393, 0.5963, 0.8729], ["Ti", 0.3021, 0.3138, 0.8165], ["Y", 0.624, 0.3709, 0.7507], ["O", 0.7296, 0.4015, 0.8264], ["O", 0.9145, 0.2568, 0.9017], ["O", 0.4946, 0.0311, 0.6621], ["N", 0.3055, 0.1394, 0.9555], ["O", 0.7863, 0.044, 0.7216], ["O", 0.1372, 0.8256, 0.6608], ["Y", 0.2941, 0.333, 0.931], ["Y", 0.5042, 0.1768, 0.9303], ["O", 0.3313, 0.7439, 0.8967], ["O", 0.6776, 0.823, 0.9585], ["O", 0.8487, 0.6619, 0.6601], ["O", 0.753, 0.9739, 0.902], ["O", 0.3449, 0.0553, 0.7172], ["O", 0.3576, 0.1798, 0.6597], ["Y", 0.0028, 0.5665, 0.7491], ["O", 0.0078, 0.6222, 0.827], ["O", 0.5438, 0.5143, 0.6569], ["O", 0.8213, 0.4144, 0.7723], ["O", 0.1956, 0.3628, 0.6609], ["Ti", 0.1472, 0.9896, 0.9392], ["O", 0.4604, 0.4759, 0.8408], ["Y", 0.1699, 0.6864, 0.9323], ["O", 0.0078, 0.5269, 0.9602], ["Ti", 0.5039, 0.2195, 0.6885], ["O", 0.6702, 0.3556, 0.9569], ["O", 0.0131, 0.5579, 0.8955], ["O", 0.6316, 0.822, 0.6581], ["Ti", 0.7717, 0.9979, 0.7599], ["O", 0.9526, 0.7038, 0.7748], ["Ti", 0.9939, 0.7257, 0.6889], ["Y", 0.9282, 0.1085, 0.9343], ["O", 0.9052, 0.1775, 0.7776], ["O", 0.3446, 0.6929, 0.9571], ["Ti", 0.6826, 0.5347, 0.6872], ["O", 0.1829, 0.6143, 0.7774], ["O", 0.8213, 0.1946, 0.9591], ["O", 0.1221, 0.2907, 0.9595], ["O", 0.1578, 0.2616, 0.8426], ["Ti", 0.3972, 0.0555, 0.8132], ["Y", 0.8137, 0.2613, 0.6941], ["Y", 0.5742, 0.6352, 0.8055], ["O", 0.3151, 0.5399, 0.7209], ["Ti", 0.4023, 0.8871, 0.8692], ["O", 0.9863, 0.9468, 0.8532], ["Y", 0.4805, 0.6313, 0.6835], ["Y", 0.5617, 0.3478, 0.8601], ["N", 0.2761, 0.8711, 0.8357], ["Y", 0.6817, 0.6483, 0.9368], ["O", 0.3516, 0.452, 0.785], ["O", 0.6738, 0.5523, 0.7783], ["O", 0.635, 0.7832, 0.7615], ["O", 0.4352, 0.745, 0.8035]]}, "structure_after_r2scan": {"lattice_angstrom": [[9.567, 5.524, 0.0], [-9.567, 5.524, 0.0], [0.0, 0.0, 45.245]], "sites_fractional": [["Ga", 0.9923, 0.4906, 0.6218], ["Ga", 0.163, 0.832, 0.6196], ["Ga", 0.0008, 0.9998, 0.6192], ["Ga", 0.1718, 0.3381, 0.6205], ["Ga", 0.3331, 0.6716, 0.6204], ["Ga", 0.3393, 0.1661, 0.6193], ["Ga", 0.507, 0.4995, 0.618], ["Ga", 0.6602, 0.8301, 0.6182], ["Ga", 0.5036, 0.0046, 0.6222], ["Ga", 0.6687, 0.3311, 0.6223], ["Ga", 0.835, 0.6661, 0.6193], ["Ga", 0.8353, 0.1612, 0.6217], ["N", 0.1607, 0.6617, 0.6072], ["N", 0.3326, 0.9968, 0.6062], ["N", 0.1712, 0.1693, 0.6067], ["N", 0.339, 0.5055, 0.6066], ["N", 0.4963, 0.8364, 0.6055], ["N", 0.5046, 0.3312, 0.6055], ["N", 0.6711, 0.6686, 0.6048], ["N", 0.8322, 0.9961, 0.6056], ["N", 0.6712, 0.1677, 0.607], ["N", 0.8314, 0.4971, 0.6064], ["N", 0.9997, 0.8333, 0.6053], ["N", 0.0013, 0.3295, 0.6065], ["Ga", 0.1654, 0.6655, 0.5634], ["Ga", 0.3336, 0.9993, 0.563], ["Ga", 0.1676, 0.1675, 0.5631], ["Ga", 0.3339, 0.5011, 0.563], ["Ga", 0.499, 0.8343, 0.5627], ["Ga", 0.5013, 0.3328, 0.5626], ["Ga", 0.6679, 0.6675, 0.5622], ["Ga", 0.8332, 0.0, 0.5628], ["Ga", 0.6673, 0.1669, 0.5637], ["Ga", 0.8327, 0.4989, 0.5632], ["Ga", 0.9998, 0.8333, 0.5624], ["Ga", 0.9998, 0.3326, 0.5633], ["N", 0.0, 0.5, 0.5486], ["N", 0.1667, 0.8333, 0.5486], ["N", 0.0, 0.0, 0.5486], ["N", 0.1667, 0.3333, 0.5486], ["N", 0.3333, 0.6667, 0.5486], ["N", 0.3333, 0.1667, 0.5486], ["N", 0.5, 0.5, 0.5486], ["N", 0.6667, 0.8333, 0.5486], ["N", 0.5, 0.0, 0.5486], ["N", 0.6667, 0.3333, 0.5486], ["N", 0.8333, 0.6667, 0.5486], ["N", 0.8333, 0.1667, 0.5486], ["Ga", 0.0, 0.5, 0.5053], ["Ga", 0.1667, 0.8333, 0.5053], ["Ga", 0.0, 0.0, 0.5053], ["Ga", 0.1667, 0.3333, 0.5053], ["Ga", 0.3333, 0.6667, 0.5053], ["Ga", 0.3333, 0.1667, 0.5053], ["Ga", 0.5, 0.5, 0.5053], ["Ga", 0.6667, 0.8333, 0.5053], ["Ga", 0.5, 0.0, 0.5053], ["Ga", 0.6667, 0.3333, 0.5053], ["Ga", 0.8333, 0.6667, 0.5053], ["Ga", 0.8333, 0.1667, 0.5053], ["N", 0.1667, 0.6667, 0.4912], ["N", 0.3333, 1.0, 0.4912], ["N", 0.1667, 0.1667, 0.4912], ["N", 0.3333, 0.5, 0.4912], ["N", 0.5, 0.8333, 0.4912], ["N", 0.5, 0.3333, 0.4912], ["N", 0.6667, 0.6667, 0.4912], ["N", 0.8333, 1.0, 0.4912], ["N", 0.6667, 0.1667, 0.4912], ["N", 0.8333, 0.5, 0.4912], ["N", 0.0, 0.8333, 0.4912], ["N", 1.0, 0.3333, 0.4912], ["Ga", 0.1667, 0.6667, 0.4479], ["Ga", 0.3333, 1.0, 0.4479], ["Ga", 0.1667, 0.1667, 0.4479], ["Ga", 0.3333, 0.5, 0.4479], ["Ga", 0.5, 0.8333, 0.4479], ["Ga", 0.5, 0.3333, 0.4479], ["Ga", 0.6667, 0.6667, 0.4479], ["Ga", 0.8333, 1.0, 0.4479], ["Ga", 0.6667, 0.1667, 0.4479], ["Ga", 0.8333, 0.5, 0.4479], ["Ga", 0.0, 0.8333, 0.4479], ["Ga", 1.0, 0.3333, 0.4479], ["N", 0.0, 0.5, 0.4338], ["N", 0.1667, 0.8333, 0.4338], ["N", 0.0, 0.0, 0.4338], ["N", 0.1667, 0.3333, 0.4338], ["N", 0.3333, 0.6667, 0.4338], ["N", 0.3333, 0.1667, 0.4338], ["N", 0.5, 0.5, 0.4338], ["N", 0.6667, 0.8333, 0.4338], ["N", 0.5, 0.0, 0.4338], ["N", 0.6667, 0.3333, 0.4338], ["N", 0.8333, 0.6667, 0.4338], ["N", 0.8333, 0.1667, 0.4338], ["Ga", 0.0, 0.5, 0.3905], ["Ga", 0.1667, 0.8333, 0.3905], ["Ga", 0.0, 0.0, 0.3905], ["Ga", 0.1667, 0.3333, 0.3905], ["Ga", 0.3333, 0.6667, 0.3905], ["Ga", 0.3333, 0.1667, 0.3905], ["Ga", 0.5, 0.5, 0.3905], ["Ga", 0.6667, 0.8333, 0.3905], ["Ga", 0.5, 0.0, 0.3905], ["Ga", 0.6667, 0.3333, 0.3905], ["Ga", 0.8333, 0.6667, 0.3905], ["Ga", 0.8333, 0.1667, 0.3905], ["N", 0.1667, 0.6667, 0.3764], ["N", 0.3333, 1.0, 0.3764], ["N", 0.1667, 0.1667, 0.3764], ["N", 0.3333, 0.5, 0.3764], ["N", 0.5, 0.8333, 0.3764], ["N", 0.5, 0.3333, 0.3764], ["N", 0.6667, 0.6667, 0.3764], ["N", 0.8333, 1.0, 0.3764], ["N", 0.6667, 0.1667, 0.3764], ["N", 0.8333, 0.5, 0.3764], ["N", 0.0, 0.8333, 0.3764], ["N", 1.0, 0.3333, 0.3764], ["H", 0.3333, 1.0, 0.3538], ["H", 0.1667, 0.1667, 0.3538], ["H", 0.3333, 0.5, 0.3538], ["H", 0.5, 0.8333, 0.3538], ["H", 0.6667, 0.6667, 0.3538], ["H", 0.6667, 0.1667, 0.3538], ["H", 0.8333, 0.5, 0.3538], ["H", 0.0, 0.8333, 0.3538], ["H", 1.0, 0.3333, 0.3538], ["Ga", 0.0049, 0.5046, 0.0001], ["Ga", 0.1678, 0.8347, 0.0006], ["Ga", 0.9993, 0.0007, 0.0009], ["Ga", 0.1589, 0.3292, 0.999], ["Ga", 0.3362, 0.6707, 0.9976], ["Ga", 0.3282, 0.1619, 0.9977], ["Ga", 0.4919, 0.4929, 0.9982], ["Ga", 0.6684, 0.8365, 0.9995], ["Ga", 0.5003, 0.0018, 0.9985], ["Ga", 0.6641, 0.3348, 0.9981], ["Ga", 0.8347, 0.6665, 0.0095], ["Ga", 0.8301, 0.1749, 0.9992], ["N", 0.1705, 0.6702, 0.0143], ["N", 0.3336, 0.0001, 0.0141], ["N", 0.1657, 0.1657, 0.0145], ["N", 0.3298, 0.4999, 0.0126], ["N", 0.5025, 0.8354, 0.0136], ["N", 0.4962, 0.3306, 0.0132], ["N", 0.6636, 0.6638, 0.0133], ["N", 0.8334, 0.005, 0.0134], ["N", 0.6634, 0.17, 0.0141], ["N", 0.833, 0.4982, 0.0145], ["N", 0.0006, 0.8347, 0.0156], ["N", 0.9985, 0.3367, 0.0146], ["Ga", 0.168, 0.6672, 0.057], ["Ga", 0.3344, 0.001, 0.0568], ["Ga", 0.1677, 0.1674, 0.057], ["Ga", 0.3321, 0.5001, 0.0562], ["Ga", 0.4995, 0.8339, 0.0566], ["Ga", 0.499, 0.3322, 0.0563], ["Ga", 0.6633, 0.666, 0.0578], ["Ga", 0.8334, 0.0015, 0.0568], ["Ga", 0.6658, 0.1667, 0.0568], ["Ga", 0.8331, 0.4965, 0.0581], ["Ga", 0.0027, 0.836, 0.0588], ["Ga", 0.0001, 0.3333, 0.0571], ["N", 0.0, 0.5, 0.0715], ["N", 0.1667, 0.8333, 0.0715], ["N", 0.0, 0.0, 0.0715], ["N", 0.1667, 0.3333, 0.0715], ["N", 0.3333, 0.6667, 0.0715], ["N", 0.3333, 0.1667, 0.0715], ["N", 0.5, 0.5, 0.0715], ["N", 0.6667, 0.8333, 0.0715], ["N", 0.5, 0.0, 0.0715], ["N", 0.6667, 0.3333, 0.0715], ["N", 0.8333, 0.6667, 0.0715], ["N", 0.8333, 0.1667, 0.0715], ["Ga", 0.0, 0.5, 0.1148], ["Ga", 0.1667, 0.8333, 0.1148], ["Ga", 0.0, 0.0, 0.1148], ["Ga", 0.1667, 0.3333, 0.1148], ["Ga", 0.3333, 0.6667, 0.1148], ["Ga", 0.3333, 0.1667, 0.1148], ["Ga", 0.5, 0.5, 0.1148], ["Ga", 0.6667, 0.8333, 0.1148], ["Ga", 0.5, 0.0, 0.1148], ["Ga", 0.6667, 0.3333, 0.1148], ["Ga", 0.8333, 0.6667, 0.1148], ["Ga", 0.8333, 0.1667, 0.1148], ["N", 0.1667, 0.6667, 0.129], ["N", 0.3333, 1.0, 0.129], ["N", 0.1667, 0.1667, 0.129], ["N", 0.3333, 0.5, 0.129], ["N", 0.5, 0.8333, 0.129], ["N", 0.5, 0.3333, 0.129], ["N", 0.6667, 0.6667, 0.129], ["N", 0.8333, 1.0, 0.129], ["N", 0.6667, 0.1667, 0.129], ["N", 0.8333, 0.5, 0.129], ["N", 0.0, 0.8333, 0.129], ["N", 1.0, 0.3333, 0.129], ["Ga", 0.1667, 0.6667, 0.1722], ["Ga", 0.3333, 1.0, 0.1722], ["Ga", 0.1667, 0.1667, 0.1722], ["Ga", 0.3333, 0.5, 0.1722], ["Ga", 0.5, 0.8333, 0.1722], ["Ga", 0.5, 0.3333, 0.1722], ["Ga", 0.6667, 0.6667, 0.1722], ["Ga", 0.8333, 1.0, 0.1722], ["Ga", 0.6667, 0.1667, 0.1722], ["Ga", 0.8333, 0.5, 0.1722], ["Ga", 0.0, 0.8333, 0.1722], ["Ga", 1.0, 0.3333, 0.1722], ["N", 0.0, 0.5, 0.1864], ["N", 0.1667, 0.8333, 0.1864], ["N", 0.0, 0.0, 0.1864], ["N", 0.1667, 0.3333, 0.1864], ["N", 0.3333, 0.6667, 0.1864], ["N", 0.3333, 0.1667, 0.1864], ["N", 0.5, 0.5, 0.1864], ["N", 0.6667, 0.8333, 0.1864], ["N", 0.5, 0.0, 0.1864], ["N", 0.6667, 0.3333, 0.1864], ["N", 0.8333, 0.6667, 0.1864], ["N", 0.8333, 0.1667, 0.1864], ["Ga", 0.0, 0.5, 0.2296], ["Ga", 0.1667, 0.8333, 0.2296], ["Ga", 0.0, 0.0, 0.2296], ["Ga", 0.1667, 0.3333, 0.2296], ["Ga", 0.3333, 0.6667, 0.2296], ["Ga", 0.3333, 0.1667, 0.2296], ["Ga", 0.5, 0.5, 0.2296], ["Ga", 0.6667, 0.8333, 0.2296], ["Ga", 0.5, 0.0, 0.2296], ["Ga", 0.6667, 0.3333, 0.2296], ["Ga", 0.8333, 0.6667, 0.2296], ["Ga", 0.8333, 0.1667, 0.2296], ["N", 0.1667, 0.6667, 0.2438], ["N", 0.3333, 1.0, 0.2438], ["N", 0.1667, 0.1667, 0.2438], ["N", 0.3333, 0.5, 0.2438], ["N", 0.5, 0.8333, 0.2438], ["N", 0.5, 0.3333, 0.2438], ["N", 0.6667, 0.6667, 0.2438], ["N", 0.8333, 1.0, 0.2438], ["N", 0.6667, 0.1667, 0.2438], ["N", 0.8333, 0.5, 0.2438], ["N", 0.0, 0.8333, 0.2438], ["N", 1.0, 0.3333, 0.2438], ["H", 0.3333, 1.0, 0.2663], ["H", 0.1667, 0.1667, 0.2663], ["H", 0.3333, 0.5, 0.2663], ["H", 0.5, 0.8333, 0.2663], ["H", 0.6667, 0.6667, 0.2663], ["H", 0.6667, 0.1667, 0.2663], ["H", 0.8333, 0.5, 0.2663], ["H", 0.0, 0.8333, 0.2663], ["H", 1.0, 0.3333, 0.2663], ["Y", 0.5329, 0.858, 0.93], ["Y", 0.7575, 0.235, 0.8016], ["O", 0.9659, 0.4523, 0.6619], ["O", 0.8346, 0.5546, 0.7161], ["Y", 0.7239, 0.1326, 0.8764], ["O", 0.6691, 0.3262, 0.6644], ["O", 0.9216, 0.9479, 0.7676], ["O", 0.5353, 0.1893, 0.7783], ["Y", 0.0568, 0.3988, 0.8681], ["Y", 0.1484, 0.5017, 0.6875], ["Y", 0.7602, 0.8303, 0.8709], ["O", 0.2243, 0.5793, 0.8418], ["Y", 0.8071, 0.7329, 0.7473], ["Ti", 0.8374, 0.5732, 0.8074], ["Y", 0.1848, 0.1739, 0.6819], ["O", 0.1735, 0.1783, 0.7884], ["N", 0.5262, 0.3713, 0.7077], ["O", 0.2326, 0.4363, 0.8964], ["Y", 0.8099, 0.9303, 0.684], ["O", 0.8848, 0.2175, 0.8395], ["O", 0.0063, 0.0067, 0.66], ["O", 0.5688, 0.6783, 0.9034], ["N", 0.5636, 0.0757, 0.8332], ["O", 0.775, 0.6625, 0.8328], ["Ti", 0.4665, 0.0384, 0.7475], ["O", 0.4089, 0.2621, 0.896], ["O", 0.1216, 0.1214, 0.9124], ["O", 0.509, 0.0218, 0.8981], ["O", 0.1254, 0.684, 0.7075], ["O", 0.5097, 0.0102, 0.9581], ["O", 0.4405, 0.8725, 0.73], ["O", 0.8321, 0.7117, 0.8991], ["Y", 0.14, 0.0058, 0.7544], ["O", 0.8326, 0.1319, 0.662], ["O", 0.9923, 0.9729, 0.9603], ["N", 0.6845, 0.686, 0.7042], ["O", 0.6192, 0.1906, 0.7211], ["N", 0.3755, 0.1961, 0.8309], ["O", 0.1488, 0.84, 0.9602], ["Y", 0.1493, 0.3299, 0.7554], ["O", 0.6271, 0.0146, 0.777], ["Y", 0.0009, 0.7336, 0.8713], ["Ti", 0.2013, 0.6912, 0.817], ["Ti", 0.5811, 0.9121, 0.819], ["O", 0.7462, 0.9096, 0.8199], ["O", 0.3117, 0.9663, 0.7743], ["O", 0.169, 0.9054, 0.9016], ["Y", 0.9745, 0.0861, 0.8176], ["O", 0.6849, 0.3014, 0.8946], ["O", 0.4902, 0.487, 0.9573], ["Y", 0.8582, 0.3849, 0.9301], ["Y", 0.2064, 0.0945, 0.8718], ["N", 0.5428, 0.8411, 0.8583], ["O", 0.0075, 0.3796, 0.7239], ["Y", 0.4045, 0.6941, 0.7571], ["O", 0.3264, 0.6827, 0.6623], ["O", 0.155, 0.1784, 0.7279], ["O", 0.003, 0.8577, 0.7141], ["Y", 0.3353, 0.8713, 0.6877], ["Y", 0.3959, 0.5991, 0.8724], ["Ti", 0.3075, 0.3164, 0.8165], ["Y", 0.6347, 0.373, 0.7506], ["O", 0.7387, 0.4019, 0.8274], ["O", 0.9194, 0.2632, 0.9019], ["O", 0.4973, 0.0264, 0.6622], ["N", 0.3083, 0.1414, 0.9557], ["O", 0.7925, 0.0421, 0.7222], ["O", 0.1442, 0.8303, 0.6611], ["Y", 0.2988, 0.3374, 0.9303], ["Y", 0.5087, 0.1799, 0.9301], ["O", 0.3368, 0.7489, 0.8968], ["O", 0.6766, 0.8224, 0.9591], ["O", 0.8526, 0.6609, 0.6605], ["O", 0.7584, 0.9786, 0.9026], ["O", 0.3506, 0.0531, 0.7175], ["O", 0.3567, 0.1762, 0.6604], ["Y", 0.0097, 0.5699, 0.7491], ["O", 0.0136, 0.6259, 0.8277], ["O", 0.5456, 0.5116, 0.6575], ["O", 0.8312, 0.42, 0.7737], ["O", 0.1944, 0.3561, 0.6617], ["Ti", 0.1503, 0.9935, 0.9393], ["O", 0.4655, 0.478, 0.8412], ["Y", 0.1725, 0.6924, 0.9316], ["O", 0.0118, 0.5327, 0.9603], ["Ti", 0.5056, 0.2189, 0.6888], ["O", 0.6733, 0.357, 0.9573], ["O", 0.0151, 0.5627, 0.8957], ["O", 0.6293, 0.8163, 0.6581], ["Ti", 0.7786, 0.9983, 0.7605], ["O", 0.9605, 0.7071, 0.7751], ["Ti", 0.0014, 0.7296, 0.6885], ["Y", 0.9354, 0.1162, 0.9338], ["O", 0.9109, 0.1777, 0.7782], ["O", 0.3457, 0.6984, 0.9574], ["Ti", 0.6867, 0.5358, 0.6878], ["O", 0.1902, 0.6213, 0.7776], ["O", 0.8277, 0.1994, 0.9594], ["O", 0.1291, 0.2955, 0.9596], ["O", 0.1645, 0.2632, 0.8429], ["Ti", 0.4053, 0.06, 0.8131], ["Y", 0.8151, 0.2628, 0.6936], ["Y", 0.5818, 0.6359, 0.8057], ["O", 0.3148, 0.5361, 0.7217], ["Ti", 0.4097, 0.8917, 0.869], ["O", 0.9919, 0.948, 0.8541], ["Y", 0.4803, 0.6262, 0.684], ["Y", 0.5681, 0.3521, 0.8598], ["N", 0.2816, 0.8762, 0.8361], ["Y", 0.6825, 0.6511, 0.9367], ["O", 0.3574, 0.4561, 0.7853], ["O", 0.6809, 0.5524, 0.7787], ["O", 0.6427, 0.7828, 0.7627], ["O", 0.4436, 0.7447, 0.8042]]}, "definitions": "The barrier for holes is the channel's valence edge less the insulator's, and that for electrons is the insulator's conduction edge less the channel's. By our own rule, the glass's valence edge passes over one filled level for every 20 anions, which in oxides usually puts it 0.2 to 0.7 eV under the highest, and with nitrogen can put it further. Its conduction edge passes over up to as many empty levels that are spread over fewer than ten atoms.", "run_times": ["r²SCAN and HSE06 on the channel's crystal (4 atoms): 11 s on 16 vCPUs (Intel Xeon).", "melt, quench and vibrations of the glass with PET-MAD, 6 runs (103 atoms): 1,602 to 2,187 s each on 4 vCPUs (AMD EPYC).", "r²SCAN relaxation of the glass in the DFT code, 6 runs (103 atoms): 245 to 1,110 s each on 16 vCPUs (AMD EPYC, Intel Xeon).", "levels of the glass in the DFT code, once with HSE06 and twice with dielectric-dependent PBE0, 6 runs (103 atoms): 384 to 641 s each on 16 vCPUs (Intel Xeon).", "melt and quench of the insulator on the channel with PET-MAD, 10 runs (282 atoms): 990 to 2,743 s each on 16 vCPUs (AMD EPYC).", "r²SCAN relaxation of the stack in the DFT code, 10 runs (372 atoms): 400 to 1,207 s each on 16 vCPUs (AMD EPYC, Intel Xeon)."]}